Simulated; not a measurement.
{"formula": "MnPd7Sb2As2", "space_group": "I4/mmm", "property": "magnetic ground state among collinear orders", "method": {"name": "r²SCAN", "program": "dft", "known_error": "On metals of V to Ni other than oxides and halides in our tests, it told rightly whether a magnet has a net moment or is an antiferromagnet in 82 of 96, made strong magnets' net moments 14% too large on average, and gave moments to 13 of 22 that have no magnetic order. Its competing phases and elements may have used any of our builds. Put on one zero, their energies agreed within 0.13 meV per atom in nine of ten, but about one magnetic run in fifty ended in another state."}, "notes": ["The moments are spins alone, and a site's is that within a sphere whose radius is about 0.4 of its atom's shortest bond.", "A label such as Pd1 counts that element's sites, in the structure's order.", "The values with spin–orbit coupling rest on a further run, with no atom moved and the spins started along c. All the others leave it out.", "The polarisation is averaged over about 0.1 eV.", "Moments that are too large can reverse the polarisation's sign, as they do in iron.", "In our tests r²SCAN made most magnetic metals' net moments too large, a few by over half. A weak moment can be several times too large, and even a large one may not be real."], "caution": "Some of these results are doubtful; see the notes after them.", "structure": {"cell": {"a": 3.882, "c": 30.097}, "sites": [["Mn", "2a", 0, 0, 0], ["Pd", "2b", 0, 0, 0.5], ["Pd", "4e", 0, 0, 0.3022], ["Pd", "8g", 0, 0.5, 0.0666], ["Sb", "4e", 0, 0, 0.2131], ["As", "4e", 0, 0, 0.3842]], "relaxed_in": "r²SCAN", "starting_structure": "a calculated one from the Alexandria database"}, "values": {"magnetic_order": "ferromagnetic", "kind_of_order_is_decided_in_this_method": true, "net_moment_μB_per_formula_unit": 4.24, "magnetisation_T": 0.22, "site_moments_μB": {"Mn": 4.17, "Pd1": 0.13, "Pd3": 0.03, "As": -0.03}, "spin_polarisation_at_fermi_level_percent": 9, "with_spin_orbit": {"sizes_of_spin_moments_μB": {"Mn": 4.17}, "net_spin_moment_μB_per_formula_unit": 4.25}, "without_it_on_the_same_k_points": {"sizes_of_spin_moments_μB": {"Mn": 4.17}, "net_spin_moment_μB_per_formula_unit": 4.25}, "list_of_orders": [{"order": "parallel spins", "energy_meV_per_magnetic_atom": 0}, {"order": "spins opposed in none of the Mn–Mn pairs at 3.88 Å and all at 15.30 Å", "energy_meV_per_magnetic_atom": 2.0}, {"order": "spins opposed in half of the Mn–Mn pairs at 3.88 Å and half at 15.30 Å", "energy_meV_per_magnetic_atom": 35}, {"order": "spins opposed in 1/4 of the Mn–Mn pairs at 3.88 Å and 1/4 at 15.30 Å", "energy_meV_per_magnetic_atom": 50}, {"order": "spins opposed in all of the Mn–Mn pairs at 3.88 Å and half at 15.30 Å", "energy_meV_per_magnetic_atom": 58}]}, "ground_state": {"method": "r²SCAN", "program": "dft", "energy_above_hull_meV_per_atom": 79}, "notes_on_the_results": {"notes": ["By their coarse meshes of k-points, the list's energies can be several meV off.", "This is the lowest state found from five collinear starts. The list's distances and energies, per Mn, are from rougher runs with fewer k-points, on the structure relaxed from parallel spins. With the full k-points, and relaxed only where that promised a gain, the best other state lies 7.7 meV per Mn higher."]}}